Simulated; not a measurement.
{"formula": "BeCN2", "space_group": "I-42d", "property": "second-order optical susceptibility", "method": {"name": "r²SCAN perturbation theory to third order, for the electrons at low frequency with the ions held", "program": "The DFT code, with our own scripts for the figures over directions", "known_error": "In our tests on 17 crystals with gaps over 1.5 eV in r²SCAN, a main entry was typically 15% from the one measured with infrared light and at worst 3 times it, in NaNO₂, and small entries were far rougher."}, "notes": ["The response has local fields but no excitons, and keeps r²SCAN's own gap, which is about 5.2 eV on its k-mesh, though a mesh can miss the band edges.", "d is half of χ⁽²⁾, in Voigt's notation with x, y and z along a, b and c. Symmetry, and Kleinman's at low frequency, gives the entries that aren't listed, and all change sign in the inverted crystal.", "A powder's d is Kurtz and Perry's root mean square over orientations, which ignores phase matching. The largest d is a size, without its sign.", "Miller's ratio is the powder's d over the cube of the mean linear susceptibility.", "The remaining notes are on the crystal's structure and ground state.", "The gap in r²SCAN is typically 20 to 30% too narrow, by our tests."], "caution": "The crystal's structure or ground state is in some doubt; see the notes after the results.", "values": {"powder_d_pm_per_V": 0.18, "largest_d_with_pump_and_harmonic_polarised_alike_pm_per_V": 0.25, "light_polarised_for_that_d": "at θ = 55° from z and φ = 45° from x", "d_pm_per_V": {"d14": 0.21}, "refractive_indices_for_light_polarised": {"across c": 1.696, "along c": 2.185}, "miller_ratio_pm_per_V": 0.011}, "structure": {"cell": {"a": 7.723, "c": 5.052}, "sites": [["Be", "8d", 0.0525, 0.25, 0.125], ["C", "8d", 0.5624, 0.25, 0.125], ["N", "16e", 0.0708, 0.6977, 0.3977]], "relaxed_in": "r²SCAN", "starting_structure": "a guess, made by putting other elements into another crystal's structure, and relaxing or resizing it with learned potentials"}, "ground_state": {"method": "r²SCAN", "program": "dft", "energy_above_hull_meV_per_atom": 61, "magnetic_order": "none"}, "notes_on_the_results": {"notes": ["The remaining notes are on the crystal's structure and ground state.", "The crystal lies 61 meV per atom above another structure of this formula, one from our own calculations in space group Cmc2_1."]}, "run_times": {"this_property": ["r²SCAN DFPT Raman tensors and χ⁽²⁾ with their ground state (16 atoms, 3×3×3 k-mesh, 384-point k-mesh for the field's response in a reduced basis): 8.4 min on 16 vCPUs (AMD EPYC)."]}}